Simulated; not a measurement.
{"formula": "C16H18N2O9", "space_group": "P1", "property": "band gap", "method": {"name": "HSE06, without phonons or spin–orbit coupling, but for the values that name the coupling", "program": "dft", "known_error": ""}, "notes": ["Coordinates of k are in the reciprocal axes of the conventional cell."], "structure": {"cell": {"a": 3.649, "b": 9.954, "c": 11.194, "alpha": 86.25, "beta": 80.11, "gamma": 83.62}, "sites": [["C", "1a", 0, 0, 0], ["C", "1a", 0.0289, 0.1307, 0.3995], ["C", "1a", 0.0626, 0.9299, 0.1076], ["C", "1a", 0.1498, 0.9443, 0.8892], ["C", "1a", 0.2667, 0.8027, 0.1046], ["C", "1a", 0.331, 0.5008, 0.5536], ["C", "1a", 0.3546, 0.7335, 0.221], ["C", "1a", 0.3522, 0.8171, 0.8856], ["C", "1a", 0.4053, 0.7455, 0.9937], ["C", "1a", 0.5282, 0.7615, 0.7672], ["C", "1a", 0.6156, 0.2947, 0.572], ["C", "1a", 0.6767, 0.3385, 0.4491], ["C", "1a", 0.7548, 0.1669, 0.611], ["C", "1a", 0.7872, 0.1363, 0.9997], ["C", "1a", 0.8866, 0.2577, 0.3603], ["C", "1a", 0.9619, 0.086, 0.5221], ["H", "1a", 0.0804, -0.0137, 0.5487], ["H", "1a", 0.112, 1.0013, 0.8057], ["H", "1a", 0.2002, 0.0641, 0.3346], ["H", "1a", 0.1584, 0.5935, 0.5768], ["H", "1a", 0.198, 0.4351, 0.0175], ["H", "1a", 0.2993, 0.4043, 0.7259], ["H", "1a", 0.3288, 0.487, 0.1346], ["H", "1a", 0.4761, 0.5278, 0.363], ["H", "1a", 0.5687, 0.6476, 0.9914], ["H", "1a", 0.5061, 0.2747, 0.1003], ["H", "1a", 0.6016, 0.8016, 0.5927], ["H", "1a", 0.595, 0.765, 0.4132], ["H", "1a", 0.7044, 0.1341, 0.7061], ["H", "1a", 0.8951, 0.3644, 0.8866], ["H", "1a", 0.895, 0.5191, 0.8456], ["H", "1a", 0.9373, 0.2928, 0.2659], ["H", "1a", 0.9961, 0.7816, 0.4267], ["H", "1a", 0.9537, 0.9739, 0.194], ["O", "1a", 0.0521, 0.4397, 0.8713], ["O", "1a", 0.3445, 0.8098, 0.308], ["O", "1a", 0.2678, 0.4077, 0.0968], ["O", "1a", 0.438, 0.6074, 0.2256], ["O", "1a", 0.4603, 0.8403, 0.6736], ["O", "1a", 0.6478, 0.1796, 0.1076], ["O", "1a", 0.7263, 0.6531, 0.7577], ["O", "1a", 0.7684, 0.7484, 0.4736], ["O", "1a", 0.7499, 0.2015, 0.9044], ["N", "1a", 0.4009, 0.4002, 0.6336], ["N", "1a", 0.492, 0.4674, 0.4424]], "relaxed_in": "r²SCAN+rVV10", "starting_structure": "a measured one from the Crystallography Open Database"}, "values": {"band_gap_eV": 3.64, "gap_type": "indirect", "valence_top_at": "zone-boundary point k = (0, 0, 0.5)", "conduction_bottom_at": "zone-boundary point k = (0.5, 0, 0.5)", "least_direct_gap_eV": 3.86, "least_direct_gap_at": "zone-boundary point k = (0, 0, 0.5)", "band_gap_with_spin_orbit_eV": 3.64}, "ground_state": {"method": "r²SCAN+rVV10", "program": "dft", "energy_above_hull_meV_per_atom": 142, "band_gap_eV": 2.9, "magnetic_order": "none"}, "notes_on_the_results": {"notes": ["Spin–orbit coupling doesn't change the gap in r²SCAN on this structure, and so is taken not to change HSE06's.", "The remaining notes are on the crystal's structure and ground state.", "Its volume ends 8% smaller than in the measured structure from which it began. The calculation leaves out thermal and zero-point expansion."]}, "run_times": {"this_property": ["HSE06 single point with band energies (45 atoms, 24 k-points, bands at 5 k-points): 46 s on 16 vCPUs (AMD EPYC).", "r²SCAN single point, 2 runs (45 atoms): 11 s (24 k-points) and 26 s (108 k-points) on 16 vCPUs (AMD EPYC).", "r²SCAN single point with band energies, 2 runs (45 atoms, 24 k-points): 11 s (bands at 22 k-points) and 27 s (bands at 100 k-points) on 16 vCPUs (AMD EPYC).", "r²SCAN+SOC single point with band energies (45 atoms, 24 k-points, with a search for the band edges over many further k-points): 2.4 min on 16 vCPUs (AMD EPYC).", "Together these used 71 vCPU-minutes.", "Of these, the runs added for a study of the band edges with spin–orbit coupling (methods run: r²SCAN, r²SCAN+SOC) used 59 vCPU-minutes.", "A calculation may also rest on runs that weren't added for it."]}}